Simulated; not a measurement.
{"material": "amorphous SiO₂/largely crystalline HfO₂ with an oxide layer of 75% Tc and 25% Na", "family": "dipole layers between amorphous silica and largely crystalline hafnia", "design": {"dopant": "Na", "codopant": "Tc", "share": 75}, "added_cations_1e14_per_cm2": {"Na": 1.81, "Tc": 5.44}, "method": "Learned potentials made this structure. NEP89 quenched the two films, and PET-MAD relaxed them, and then, with every mass set to 25 u, melted the middle of the stack at 5000 K, held it at 3200 K for 4.5 ps, cooled it to 1400 K in 9 ps and then to 100 K, and relaxed it. r²SCAN at 500 eV (PAW, Γ point, dipole correction) then relaxed it for up to 12 steps, towards 0.12 eV/Å. Atoms tagged 0 stayed where the potentials put them, and those tagged 2 moved as one body. The undoped stacks' and crystalline oxides' values were calculated beforehand in the DFT code, with the same PAW files. A threshold shift is the vacuum step of a blank, which is the same stack with a layer of HfO₂, less this stack's. In trials with Tc alone, no chain of bonds joined the silica to the hafnia in 8 of 11 cells. The shift of such a cell is that of two separate faces with the oxide between them, and not of a bonded gate stack.", "check_against_measurements": "This method missed its check: for six elements, differences between mean shifts were 0.32 V off, where 0.25 was allowed and predicting no change gives 0.44. That supports a large change's direction, and not its size. The other quantities are unchecked. No measured shift was compared for Na. No measured shift was compared for Tc.", "limits": "There is no silicon channel, gate metal or fixed charge, and the layer was put at the interface by hand. The potentials have no explicit long-range electrostatics. PET-MAD's energies favour large dipoles more than r²SCAN's do, so it probably exaggerates differences between layers. The slab's free faces can set its gap. The melt's height is fixed by an assumed volume for each oxide, which the added thickness mostly repeats.", "note": "This is one small glass. Its step scatters from glass to glass by 0.6 to 1.2 V, depending on the layer, so only the mean of many is a prediction. A state's shares are as the DFT code divides it among the atoms, and another division would give other shares.", "zero_of_the_shifts": "The blank only adds HfO₂ to HfO₂, which should shift nothing, yet its vacuum step lies 0.26 ± 0.05 V from that of the stack with no layer, for an unknown cause. So the zero of these shifts is unsure by about that much, and those from the blank were mostly more negative than the measured ones.", "r2SCAN": {"vacuum_step_hafnia_less_silica_eV": 0.28, "slab_gap_eV": 0.337, "highest_filled_state_shares": {"Si": 0.0, "O": 0.95, "Hf": 0.05, "Tc": 0.0, "Na": 0.0}, "lowest_empty_state_shares": {"Si": 0.01, "O": 0.5, "Hf": 0.01, "Tc": 0.49, "Na": 0.0}, "threshold_shift_V": -2.193, "largest_force_left_eV_per_angstrom": 0.106, "dopants": {"Na": {"effective_coordination_number": 3.92, "oxygen_bond_angstrom": 2.33, "share_of_its_oxygens_on_Si": 0.4, "share_of_its_oxygens_on_Hf": 0.5}, "Tc": {"effective_coordination_number": 3.88, "oxygen_bond_angstrom": 1.721, "share_of_its_oxygens_on_Si": 0.12, "share_of_its_oxygens_on_Hf": 0.46}}, "Si_O_Si_bridges": 44, "oxygens_on_one_Si": 8, "O_O_bonds": 0}, "structure_from_the_learned_potentials": {"cell_angstrom": [10.5, 10.5, 31.0], "elements": "Si Si O O O O Si Si O Si Si Si O O Si O O O O O Si Si Si O Si Si O O Si Si O Si O O O O O Si Si O O O O O O O O O O O Si O Si O O O Si O O O Si O O O O O O O O Si Si O O O O O O O O Hf Hf O Hf Hf O O Hf O O Hf Hf O O O Hf O O O O O O O Hf O O Hf Hf Hf Hf O O Hf Hf O O O Hf Hf O O O O O O Hf O O Hf Hf O O O O Hf O O Hf O O O Hf O Hf O Tc Tc O O O O Tc O O Tc O O O O Na O O O O Na O O O O O O Tc O O Tc", "tags": "010100010111011111010101011000001110111100011011101101011010000110011010122222112222222112211212121211111112222112212221112122121212211111221111111111111111111111111111111111", "positions_angstrom": [[0.085, 1.847, 6.122], [1.095, 8.219, 9.232], [5.733, 1.923, 8.784], [1.388, 2.452, 11.205], [9.48, 2.924, 5.491], [9.494, 8.159, 6.062], [8.336, 3.964, 6.118], [0.746, 0.384, 16.578], [6.788, 7.422, 5.832], [3.017, 2.66, 11.098], [6.853, 1.651, 9.904], [4.917, 0.146, 11.652], [6.843, 3.628, 5.543], [3.164, 6.647, 11.589], [4.441, 7.583, 11.133], [3.365, 3.916, 12.095], [5.682, 6.699, 11.693], [10.056, 8.714, 12.812], [8.656, 5.58, 6.013], [7.855, 7.528, 12.727], [0.212, 9.227, 6.413], [0.218, 3.631, 11.164], [4.4, 2.756, 8.389], [9.48, 3.319, 12.158], [8.275, 7.118, 6.494], [8.806, 7.304, 9.569], [1.463, 9.012, 10.522], [4.267, 8.167, 5.05], [3.259, 9.254, 5.801], [3.869, 7.798, 8.169], [1.657, 8.867, 5.689], [5.261, 3.991, 5.804], [7.52, 2.217, 13.446], [8.052, 6.163, 10.479], [6.699, 3.886, 18.378], [4.216, 2.88, 5.179], [4.391, 9.11, 11.734], [7.025, 0.672, 13.567], [7.219, 6.262, 11.872], [3.543, 3.203, 9.673], [1.594, 2.156, 5.573], [10.28, 0.24, 5.926], [2.362, 7.375, 8.597], [4.709, 7.801, 9.556], [1.019, 9.473, 17.442], [8.092, 7.309, 8.114], [8.35, 1.565, 9.259], [3.655, 1.19, 11.404], [7.006, 2.859, 10.993], [3.715, 9.208, 7.371], [7.851, 3.322, 12.313], [8.568, 8.696, 10.464], [5.203, 6.975, 5.73], [7.356, 4.842, 12.642], [8.313, 3.641, 7.698], [7.978, 10.257, 12.576], [8.561, 8.858, 12.065], [0.012, 2.103, 7.723], [10.384, 7.079, 9.437], [4.516, 6.73, 7.169], [3.172, 1.799, 5.85], [5.078, 5.465, 5.104], [3.427, 1.845, 7.461], [1.031, 4.992, 11.591], [10.056, 3.672, 9.699], [3.462, 0.288, 5.293], [4.916, 3.97, 7.416], [5.482, 0.571, 13.092], [6.161, 0.339, 10.611], [9.313, 2.744, 8.592], [2.508, 5.314, 12.209], [0.502, 9.185, 8.031], [2.921, 2.613, 22.319], [4.358, 4.287, 24.137], [1.882, 2.531, 25.894], [4.69, 6.036, 25.948], [9.94, 2.529, 25.949], [1.882, 6.034, 25.895], [6.401, 8.728, 17.269], [0.504, 2.332, 19.348], [3.248, 9.533, 24.421], [7.13, 9.535, 25.893], [5.836, 7.782, 25.523], [0.584, 4.279, 25.524], [4.358, 0.784, 24.138], [1.83, 7.784, 23.936], [0.583, 7.78, 25.523], [0.228, 6.817, 18.765], [3.637, 8.553, 14.96], [0.586, 0.78, 25.524], [8.498, 9.532, 24.421], [3.827, 3.531, 15.308], [2.253, 1.81, 19.88], [9.61, 0.781, 24.136], [4.454, 6.481, 20.773], [7.081, 7.78, 23.936], [5.456, 8.251, 21.022], [1.882, 9.532, 25.894], [0.96, 7.938, 15.108], [7.132, 6.035, 25.896], [8.628, 8.822, 18.172], [2.915, 9.474, 22.354], [7.415, 4.246, 21.806], [8.663, 4.352, 20.325], [9.766, 0.515, 19.649], [1.39, 8.22, 21.827], [2.012, 0.782, 21.687], [3.247, 6.036, 24.422], [5.833, 0.782, 25.524], [4.69, 9.533, 25.948], [7.128, 2.532, 25.893], [2.021, 5.99, 18.719], [9.826, 5.955, 20.475], [9.941, 6.03, 25.946], [1.83, 4.283, 23.938], [2.66, 7.374, 20.085], [8.497, 2.53, 24.422], [8.498, 6.031, 24.421], [4.688, 2.536, 25.95], [8.173, 9.482, 22.252], [5.741, 3.158, 21.081], [10.061, 8.029, 20.857], [9.608, 4.278, 24.138], [8.317, 2.459, 22.329], [3.248, 2.535, 24.421], [7.08, 0.782, 23.937], [6.097, 5.805, 21.633], [5.833, 4.284, 25.525], [8.019, 10.078, 16.648], [7.078, 4.284, 23.938], [8.493, 6.08, 22.267], [1.83, 0.785, 23.937], [9.609, 7.782, 24.134], [7.187, 7.764, 21.819], [0.303, 2.073, 21.451], [3.32, 5.886, 22.314], [9.226, 0.703, 21.667], [0.818, 5.982, 21.793], [4.359, 7.785, 24.135], [9.94, 9.53, 25.948], [10.461, 9.084, 19.191], [0.876, 4.415, 19.75], [2.145, 4.346, 21.607], [3.883, 9.816, 17.323], [2.8, 8.974, 16.352], [7.813, 3.074, 17.412], [4.434, 0.604, 21.18], [0.96, 1.681, 17.458], [9.751, 0.28, 15.997], [1.606, 9.67, 20.184], [7.066, 7.391, 18.232], [3.35, 4.904, 19.926], [7.148, 0.788, 20.46], [2.334, 4.265, 15.204], [7.725, 6.28, 17.18], [7.856, 7.134, 19.868], [8.723, 8.259, 15.418], [9.824, 6.033, 14.143], [3.806, 9.411, 19.671], [7.53, 1.314, 17.554], [2.378, 5.532, 13.862], [5.121, 1.595, 18.784], [2.658, 7.432, 17.237], [1.529, 10.355, 12.107], [1.95, 4.911, 16.78], [0.329, 10.039, 22.242], [1.21, 3.111, 14.752], [1.924, 10.499, 15.481], [7.049, 0.091, 15.033], [9.427, 3.369, 17.943], [5.609, 1.552, 20.385], [7.631, 3.603, 15.833], [5.523, 6.726, 18.765], [9.958, 7.688, 14.369]]}, "structure_after_r2SCAN": {"cell_angstrom": [10.5, 10.5, 31.0], "elements": "Si Si O O O O Si Si O Si Si Si O O Si O O O O O Si Si Si O Si Si O O Si Si O Si O O O O O Si Si O O O O O O O O O O O Si O Si O O O Si O O O Si O O O O O O O O Si Si O O O O O O O O Hf Hf O Hf Hf O O Hf O O Hf Hf O O O Hf O O O O O O O Hf O O Hf Hf Hf Hf O O Hf Hf O O O Hf Hf O O O O O O Hf O O Hf Hf O O O O Hf O O Hf O O O Hf O Hf O Tc Tc O O O O Tc O O Tc O O O O Na O O O O Na O O O O O O Tc O O Tc", "tags": "010100010111011111010101011000001110111100011011101101011010000110011010122222112222222112211212121211111112222112212221112122121212211111221111111111111111111111111111111111", "positions_angstrom": [[0.085, 1.847, 6.122], [1.109, 8.231, 9.229], [5.733, 1.923, 8.784], [1.45, 2.478, 11.239], [9.48, 2.924, 5.491], [9.494, 8.159, 6.062], [8.336, 3.964, 6.118], [1.398, 0.698, 16.537], [6.788, 7.422, 5.832], [3.083, 2.688, 11.145], [6.865, 1.71, 9.914], [5.012, 0.185, 11.758], [6.843, 3.628, 5.543], [3.231, 6.683, 11.544], [4.5, 7.644, 11.127], [3.437, 3.965, 12.1], [5.757, 6.794, 11.696], [10.205, 8.792, 12.705], [8.656, 5.58, 6.013], [7.976, 7.573, 12.721], [0.212, 9.227, 6.413], [0.276, 3.659, 11.151], [4.4, 2.756, 8.389], [9.528, 3.384, 12.139], [8.275, 7.118, 6.494], [8.827, 7.324, 9.56], [1.508, 9.033, 10.5], [4.267, 8.167, 5.05], [3.259, 9.254, 5.801], [3.869, 7.798, 8.169], [1.657, 8.867, 5.689], [5.261, 3.991, 5.804], [7.565, 2.282, 13.404], [8.089, 6.19, 10.48], [7.491, 4.374, 18.049], [4.216, 2.88, 5.179], [4.44, 9.165, 11.737], [7.2, 0.711, 13.608], [7.285, 6.329, 11.887], [3.566, 3.187, 9.691], [1.594, 2.156, 5.573], [10.28, 0.24, 5.926], [2.362, 7.375, 8.597], [4.728, 7.843, 9.542], [1.717, 9.788, 17.386], [8.092, 7.309, 8.114], [8.358, 1.576, 9.266], [3.755, 1.256, 11.543], [7.047, 2.958, 10.954], [3.715, 9.208, 7.371], [7.897, 3.393, 12.289], [8.605, 8.725, 10.438], [5.203, 6.975, 5.73], [7.404, 4.905, 12.646], [8.313, 3.641, 7.698], [8.116, 10.304, 12.566], [8.656, 8.896, 12.041], [0.012, 2.103, 7.723], [10.405, 7.089, 9.439], [4.516, 6.73, 7.169], [3.172, 1.799, 5.85], [5.078, 5.465, 5.104], [3.427, 1.845, 7.461], [1.104, 5.016, 11.578], [10.104, 3.661, 9.686], [3.462, 0.288, 5.293], [4.916, 3.97, 7.416], [5.64, 0.495, 13.204], [6.215, 0.421, 10.685], [9.313, 2.744, 8.592], [2.582, 5.361, 12.188], [0.502, 9.185, 8.031], [3.682, 3.157, 22.321], [5.136, 4.845, 24.162], [2.659, 3.089, 25.92], [5.468, 6.594, 25.974], [10.718, 3.087, 25.974], [2.66, 6.592, 25.92], [7.097, 9.133, 17.347], [1.268, 2.781, 19.376], [4.026, 10.091, 24.447], [7.908, 10.093, 25.918], [6.613, 8.34, 25.548], [1.362, 4.837, 25.549], [5.136, 1.342, 24.163], [2.608, 8.342, 23.961], [1.361, 8.338, 25.548], [0.975, 7.297, 18.815], [4.257, 8.894, 14.915], [1.364, 1.338, 25.55], [9.276, 10.09, 24.446], [4.076, 3.656, 15.194], [3.012, 2.241, 19.842], [10.388, 1.339, 24.162], [5.219, 6.987, 20.784], [7.858, 8.338, 23.961], [6.246, 8.768, 20.948], [2.659, 10.09, 25.92], [1.433, 8.273, 14.881], [7.91, 6.593, 25.921], [9.376, 9.322, 18.145], [3.688, 10.01, 22.342], [8.165, 4.791, 21.835], [9.347, 4.91, 20.3], [10.505, 1.01, 19.706], [2.113, 8.773, 21.898], [2.793, 1.319, 21.724], [4.025, 6.594, 24.447], [6.611, 1.34, 25.549], [5.468, 10.09, 25.974], [7.906, 3.09, 25.918], [2.762, 6.473, 18.778], [10.581, 6.452, 20.518], [10.719, 6.588, 25.972], [2.608, 4.841, 23.964], [3.451, 7.878, 20.02], [9.275, 3.088, 24.448], [9.276, 6.589, 24.446], [5.466, 3.094, 25.975], [8.935, 10.025, 22.26], [6.545, 3.728, 20.965], [10.796, 8.542, 20.875], [10.386, 4.836, 24.163], [9.09, 3.019, 22.342], [4.026, 3.093, 24.446], [7.858, 1.34, 23.962], [6.848, 6.363, 21.702], [6.611, 4.842, 25.55], [8.673, 10.475, 16.639], [7.856, 4.842, 23.964], [9.261, 6.622, 22.284], [2.608, 1.343, 23.962], [10.387, 8.34, 24.16], [7.934, 8.311, 21.866], [1.075, 2.58, 21.448], [4.082, 6.458, 22.335], [9.969, 1.241, 21.721], [1.575, 6.528, 21.836], [5.137, 8.342, 24.16], [10.718, 10.088, 25.973], [11.202, 9.585, 19.24], [1.629, 4.895, 19.824], [2.9, 4.903, 21.677], [4.602, 10.13, 17.301], [3.488, 9.334, 16.338], [8.702, 3.542, 17.237], [5.229, 1.199, 21.191], [1.569, 1.975, 17.457], [10.428, 0.541, 15.885], [2.34, 10.153, 20.188], [7.822, 7.823, 18.3], [4.112, 5.403, 19.964], [7.923, 1.331, 20.452], [2.616, 4.453, 15.25], [8.59, 6.764, 17.264], [8.627, 7.646, 19.906], [9.22, 8.586, 15.39], [10.202, 6.275, 14.24], [4.552, 9.964, 19.736], [8.358, 1.799, 17.433], [2.517, 5.636, 13.834], [5.911, 2.084, 18.725], [3.32, 7.76, 17.148], [1.616, 10.452, 12.028], [2.449, 5.234, 16.78], [1.101, 10.559, 22.282], [1.398, 3.335, 15.001], [2.609, 10.842, 15.461], [7.47, 0.25, 15.089], [10.238, 3.869, 17.939], [6.393, 2.1, 20.333], [8.7, 3.995, 15.619], [6.332, 7.047, 18.786], [10.381, 7.934, 14.329]]}, "run_times": ["melt and quench of 2 cells with the learned potential PET-MAD, 64 runs (174 atoms): 2,402 to 5,936 s each on 4 vCPUs (AMD EPYC, Intel Xeon).", "r²SCAN relaxation, 128 runs (174 atoms): 200 to 1,229 s each on 16 vCPUs (AMD EPYC, Intel Xeon).", "HSE06 single point, 3 runs (174 atoms): 1,116 to 1,695 s each on 16 vCPUs (Intel Xeon)."]}